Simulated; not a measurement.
{"formula": "LaIrGe2", "space_group": "Immm", "property": "Bader charges", "method": {"name": "r²SCAN, with Bader's analysis of the density", "program": "our DFT code", "known_error": "In our tests on over 100 crystals, our DFT code's and VASP's mean charges of an element differed by 0.01 e in the median, and by about 0.3 e at most, in perchlorates, where our DFT code's match a calculation with all the electrons."}, "notes": ["Sites are numbered by element in the order of the structure's list, and are given only where an element's atoms differ by 0.05 e or more.", "A Bader charge is not an oxidation state: in a salt it's usually smaller, and in an alloy it also counts how the atoms share the space.", "Our own script averages the atoms' charges, and gives any maximum of the density on a bond between two like atoms of a non-metal or metalloid to those atoms.", "Electrons between the atoms, as in an electride, count as an atom's unless the density has a maximum there.", "The values leave out spin–orbit coupling."], "structure": {"cell": {"a": 4.455, "b": 9.033, "c": 16.316}, "sites": [["La", "4g", 0, 0.2418, 0], ["La", "4i", 0, 0, 0.2082], ["Ir", "8l", 0, 0.2461, 0.3533], ["Ge", "4i", 0, 0, 0.4216], ["Ge", "4j", 0.5, 0, 0.0775], ["Ge", "8l", 0, 0.3442, 0.198]], "relaxed_in": "r²SCAN", "starting_structure": "a calculated one from the Alexandria database"}, "values": {"mean_charges_e": {"La": 1.55, "Ir": -1.22, "Ge": -0.16}, "charges_of_unlike_sites_e": {"La1": 1.61, "La2": 1.49, "Ge1": -0.13, "Ge2": -0.55, "Ge3": 0.01}, "mean_basin_volumes_Å3": {"La": 20.9, "Ir": 22.9, "Ge": 19.1}}, "ground_state": {"method": "r²SCAN", "program": "our DFT code", "energy_above_hull_meV_per_atom": 28, "magnetic_order": "none"}, "notes_on_the_results": {"notes": ["The remaining notes are on the crystal's structure and ground state.", "The crystal lies 28 meV per atom above another structure of this formula, one built by analogy with a form of LaRhGe₂, in space group Cmcm."]}, "run_times": {"this_property": ["Our DFT code, r²SCAN single point with Bader charges (16 atoms, 288 k-points): 27 s on 16 vCPUs (Intel Xeon)."]}}